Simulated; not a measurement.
{"formula": "Hf", "space_group": "P6_3/mmc", "property": "the elastic constants, and the bulk, shear and Young's moduli", "method": {"name": "small strains, starting from the crystal as relaxed in MS2", "program": "VASP 6.6.1", "run_in": "MS2", "as_run": ["VASP strained the relaxed crystal, in MS2."], "in_general": "The cell is strained slightly along each independent direction, its atoms are relaxed, and the elastic constants are read from the stresses, in the ground state's own method and magnetic order. The moduli are Hill's means for a dense polycrystal at 0 K. They say how a perfect crystal gives at first, and nothing of when it yields or breaks. Our DFT code, VASP or ABINIT gives the forces and stresses, and our own scripts fit the constants to them. Outside our DFT code they also relax the atoms, and they correct VASP's stress for its cutoff."}, "notes": ["VASP strained the relaxed crystal, in MS2."], "structure": {"cell": {"a": 3.159, "c": 4.987}, "sites": [["Hf", "2c", "1/3", "2/3", 0.25]], "relaxed_in": "MS2", "starting_structure": "a measured one from the Crystallography Open Database"}, "values": {"bulk_modulus_in_GPa": 116, "shear_modulus_in_GPa": 61, "Young's_modulus_in_GPa": 155}, "notes_on_the_results": {"notes": ["Elastic constants in GPa (atoms relaxed under strains of about 2%, x along a and y in the plane of a and b): C₁₁ = 196, C₁₂ = 72.8, C₁₃ = 73.5, C₃₃ = 211, C₄₄ = 57.2.", "A polycrystal, by Hill's mean: bulk modulus 116 GPa, shear modulus 60.6 GPa, Young's modulus 155 GPa, Poisson's ratio 0.28."]}, "run_times": {"this_calculation": ["The learned potential PET-OMat, finite-difference Hessian to precondition DFT's relaxation, 4 runs (2 atoms): 1 to 11 s each on 4 vCPUs (AMD EPYC), summing to 23 s.", "VASP, MS2 relaxation in a fixed cell for the elastic constants, 2 runs (2 atoms, 11,492 k-points, 1 step): 65 to 66 s each on 16 vCPUs (AMD EPYC).", "VASP, MS2 relaxation in a fixed cell for the elastic constants, 2 runs (2 atoms, 11,492 k-points, 3 steps): 8.8 to 19 min each on 32 vCPUs (AMD EPYC).", "Together these used 16 vCPU-hours."]}}